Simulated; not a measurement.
{"material": "amorphous Ga₂Sr₂O₅ on Si", "family": "amorphous insulators on silicon, germanium and other cubic channels", "design": {"channel": "Si", "host": "Ga", "guest": "Sr", "share": 0.5, "nitrogen": 0}, "what": "one cell of amorphous Ga₂Sr₂O₅", "formula": "Ga24Sr24O60", "method": "Quenched from the melt with the learned potential PET-MAD, which also gave the vibrations, and relaxed with its cell in r²SCAN (our DFT code). The gap with vibrations is from one snapshot, so its difference from the gap at rest is noisy. A gap is at Γ. It passes over one filled level for every 20 anions, and up to as many empty ones that are spread over fewer than ten atoms. The optical permittivity is from r²SCAN in VASP.", "check_against_measurements": {"summary": "This method failed its check, against internal photoemission from one group on 12 channels and photoemission from seven groups on silicon. Between channels, a change in the insulator's conduction edge over the channel's valence edge was 0.68 eV off (root mean square), where 0.5 was allowed and predicting no change gives 0.70. A change of insulator was 0.69 eV off for electrons, against 0.64, and 0.87 for holes, against 0.92. Without silica, both were about twice as far off as predicting no change. Against internal photoemission, the conduction edges of insulators other than silica lay 0.5 eV too low on silicon, on average, and 0.5 eV too high on germanium. Barriers for holes were 0.7 eV too high on average, and Al₂O₃'s and HfO₂'s on silicon 0.9 to 2.3 eV too high. Nine of the alloy channels weren't compared, SiGe among them. The channel's gap, which the barrier for electrons subtracts, is unchecked, as are the density, the permittivity and the bonds.", "properties": {}}, "caveats": ["By our own rule, a cell is partly crystallised if its cations' strongest Bragg peak is over half a perfect crystal's. Glassy ones have 0.15 to 0.4 of it, and some lie between.", "The hybrid's gaps of these glasses can miss those of real films by about 2 eV either way. Silica's is 9.9 eV against a measured 8.9 (Afanas'ev and Stesmans, 2000)."], "quench_ps": 14.1, "partly_crystallised": false, "density_g_cm3": 4.625, "optical_permittivity_zz": 3.195, "gap_ev": {"r2scan": 3.127, "hse06": 4.176, "dielectric_dependent_pbe0": 5.5, "dielectric_dependent_pbe0_with_vibrations": 5.306}, "cations": {"Ga": {"anions_around": 4.083, "median_bond_angstrom": 1.855}, "Sr": {"anions_around": 6.25, "median_bond_angstrom": 2.554}}, "largest_force_left_ev_angstrom": 0.035, "structure_from_learned_potential": {"lattice_angstrom": [[11.955, 0.0, 0.0], [0.0, 11.955, 0.0], [0.0, 0.0, 11.955]], "sites_fractional": [["O", 0.4864, 0.589, 0.1045], ["Ga", 0.2039, 0.5787, 0.4596], ["O", 0.4562, 0.2497, 0.888], ["O", 0.9023, 0.9805, 0.066], ["Ga", 0.5555, 0.9107, 0.6819], ["Ga", 0.2611, 0.9884, 0.0326], ["O", 0.5613, 0.4956, 0.862], ["Sr", 0.9088, 0.5814, 0.3408], ["Ga", 0.452, 0.0809, 0.5891], ["O", 0.2898, 0.4599, 0.4141], ["O", 0.0922, 0.6512, 0.3918], ["Sr", 0.1806, 0.0792, 0.2644], ["Ga", 0.5884, 0.0898, 0.3562], ["Sr", 0.6135, 0.6236, 0.2489], ["O", 0.3191, 0.9554, 0.8906], ["O", 0.5701, 0.8554, 0.824], ["Ga", 0.9127, 0.3308, 0.9712], ["Ga", 0.4585, 0.5094, 0.7474], ["O", 0.058, 0.0598, 0.8667], ["O", 0.9547, 0.7082, 0.1586], ["O", 0.8682, 0.7245, 0.7232], ["O", 0.1037, 0.4455, 0.2379], ["O", 0.8293, 0.1956, 0.9818], ["O", 0.8344, 0.3875, 0.8531], ["O", 0.3467, 0.7607, 0.2476], ["Ga", 0.4997, 0.3361, 0.238], ["Sr", 0.3991, 0.4406, 0.0038], ["Sr", 0.515, 0.8873, 0.1825], ["O", 0.0546, 0.306, 0.9099], ["O", 0.3346, 0.416, 0.7713], ["O", 0.7893, 0.1415, 0.2219], ["O", 0.5856, 0.068, 0.6663], ["O", 0.0265, 0.3087, 0.618], ["Ga", 0.9316, 0.6862, 0.8616], ["Sr", 0.7419, 0.3545, 0.2024], ["Sr", 0.2238, 0.7432, 0.9009], ["Sr", 0.9104, 0.2012, 0.7592], ["O", 0.4606, 0.056, 0.4384], ["O", 0.79, 0.7464, 0.3831], ["O", 0.9114, 0.0642, 0.4382], ["Sr", 0.2053, 0.9799, 0.7089], ["O", 0.6972, 0.1722, 0.4316], ["Ga", 0.6637, 0.816, 0.4337], ["Sr", 0.5949, 0.3072, 0.5385], ["O", 0.6568, 0.9501, 0.3384], ["O", 0.9738, 0.8404, 0.8722], ["O", 0.8909, 0.5167, 0.5404], ["O", 0.5506, 0.9993, 0.012], ["Sr", 0.3686, 0.8602, 0.4323], ["Ga", 0.3653, 0.2627, 0.7695], ["O", 0.9279, 0.3717, 0.1177], ["Sr", 0.1211, 0.435, 0.7594], ["Ga", 0.3666, 0.6822, 0.1195], ["Ga", 0.2377, 0.3863, 0.2893], ["O", 0.823, 0.0018, 0.7643], ["O", 0.8095, 0.6545, 0.947], ["Ga", 0.0233, 0.3107, 0.2473], ["Sr", 0.0509, 0.539, 0.0688], ["O", 0.4023, 0.2235, 0.6197], ["Ga", 0.4626, 0.9102, 0.9229], ["O", 0.7842, 0.3071, 0.6152], ["O", 0.4229, 0.7858, 0.009], ["Sr", 0.4671, 0.563, 0.4633], ["Sr", 0.7583, 0.5132, 0.7052], ["O", 0.1577, 0.2625, 0.3393], ["O", 0.5672, 0.3439, 0.0955], ["O", 0.177, 0.782, 0.7043], ["Sr", 0.1391, 0.7673, 0.2272], ["Ga", 0.8147, 0.6784, 0.1014], ["O", 0.5522, 0.4865, 0.626], ["O", 0.2216, 0.2018, 0.7698], ["Ga", 0.9065, 0.8796, 0.7323], ["O", 0.0188, 0.1692, 0.1829], ["O", 0.5271, 0.1828, 0.2532], ["O", 0.0545, 0.5993, 0.872], ["Ga", 0.1474, 0.1812, 0.9057], ["Ga", 0.8915, 0.1302, 0.1082], ["Sr", 0.7611, 0.0303, 0.573], ["Ga", 0.9076, 0.3648, 0.5391], ["Ga", 0.8382, 0.1729, 0.364], ["Ga", 0.2701, 0.6736, 0.6574], ["O", 0.6965, 0.7807, 0.114], ["O", 0.3516, 0.3513, 0.1931], ["O", 0.2395, 0.6169, 0.063], ["Sr", 0.4392, 0.1598, 0.0688], ["Ga", 0.0409, 0.9836, 0.4738], ["O", 0.3151, 0.6839, 0.509], ["O", 0.7788, 0.5503, 0.1821], ["Sr", 0.2008, 0.2484, 0.5374], ["O", 0.904, 0.3179, 0.3683], ["O", 0.2289, 0.1419, 0.0272], ["O", 0.167, 0.5591, 0.6108], ["O", 0.1735, 0.0497, 0.5124], ["Ga", 0.0191, 0.9512, 0.9697], ["Sr", 0.7334, 0.9503, 0.9442], ["O", 0.9833, 0.9082, 0.6007], ["O", 0.5363, 0.7429, 0.3954], ["O", 0.5713, 0.4228, 0.3428], ["Sr", 0.5926, 0.6746, 0.9451], ["O", 0.4048, 0.9369, 0.6359], ["O", 0.6585, 0.8545, 0.5831], ["Sr", 0.8585, 0.8978, 0.2617], ["Sr", 0.0106, 0.6984, 0.5788], ["Sr", 0.644, 0.3148, 0.9123], ["O", 0.0654, 0.9161, 0.338], ["O", 0.1401, 0.8931, 0.0457], ["O", 0.3406, 0.9972, 0.1624], ["O", 0.3787, 0.6439, 0.7611]]}, "structure_after_r2scan": {"lattice_angstrom": [[11.577, 0.409, 0.111], [0.409, 12.134, 0.151], [0.111, 0.151, 12.122]], "sites_fractional": [["O", 0.5063, 0.5662, 0.0993], ["Ga", 0.1688, 0.5969, 0.4749], ["O", 0.4573, 0.2534, 0.8909], ["O", 0.8969, 0.9878, 0.0636], ["Ga", 0.5693, 0.8885, 0.6828], ["Ga", 0.2732, 0.991, 0.0347], ["O", 0.5483, 0.4972, 0.8435], ["Sr", 0.911, 0.5643, 0.324], ["Ga", 0.4725, 0.0748, 0.602], ["O", 0.2577, 0.4702, 0.4332], ["O", 0.0634, 0.6637, 0.3874], ["Sr", 0.1979, 0.0901, 0.254], ["Ga", 0.5806, 0.0906, 0.3609], ["Sr", 0.608, 0.6228, 0.2561], ["O", 0.3332, 0.9519, 0.8975], ["O", 0.5824, 0.8266, 0.8215], ["Ga", 0.9141, 0.3419, 0.9697], ["Ga", 0.4347, 0.5193, 0.7356], ["O", 0.0721, 0.0696, 0.884], ["O", 0.9643, 0.7034, 0.1576], ["O", 0.8915, 0.7452, 0.732], ["O", 0.0802, 0.4479, 0.2516], ["O", 0.8355, 0.2109, 0.9789], ["O", 0.8304, 0.4066, 0.8555], ["O", 0.3651, 0.7231, 0.2499], ["Ga", 0.4894, 0.3381, 0.2349], ["Sr", 0.3936, 0.4373, 0.001], ["Sr", 0.5181, 0.872, 0.1873], ["O", 0.0632, 0.3186, 0.9126], ["O", 0.3229, 0.4171, 0.7612], ["O", 0.7781, 0.1518, 0.2164], ["O", 0.6063, 0.0389, 0.6784], ["O", 0.0211, 0.3151, 0.6134], ["Ga", 0.9454, 0.6951, 0.8655], ["Sr", 0.7367, 0.3616, 0.1949], ["Sr", 0.2244, 0.7474, 0.9106], ["Sr", 0.9248, 0.1957, 0.7608], ["O", 0.4575, 0.0605, 0.4538], ["O", 0.787, 0.7409, 0.3775], ["O", 0.9216, 0.0406, 0.4034], ["Sr", 0.228, 0.0023, 0.7282], ["O", 0.6953, 0.1587, 0.4362], ["Ga", 0.656, 0.8164, 0.431], ["Sr", 0.5861, 0.3153, 0.5224], ["O", 0.6485, 0.949, 0.3359], ["O", 0.9927, 0.841, 0.8924], ["O", 0.8565, 0.5071, 0.5202], ["O", 0.5729, 0.9777, 0.0027], ["Sr", 0.3458, 0.8792, 0.4498], ["Ga", 0.3691, 0.2675, 0.7704], ["O", 0.9312, 0.3746, 0.115], ["Sr", 0.1069, 0.4463, 0.7532], ["Ga", 0.3806, 0.6636, 0.1153], ["Ga", 0.2226, 0.3984, 0.306], ["O", 0.883, 0.9999, 0.7493], ["O", 0.8146, 0.6827, 0.9505], ["Ga", 0.0185, 0.3065, 0.2475], ["Sr", 0.0643, 0.5331, 0.0689], ["O", 0.4177, 0.2185, 0.6291], ["Ga", 0.4805, 0.893, 0.926], ["O", 0.7716, 0.3067, 0.6189], ["O", 0.4333, 0.7722, 0.011], ["Sr", 0.4357, 0.5794, 0.4486], ["Sr", 0.7305, 0.4966, 0.6942], ["O", 0.1587, 0.2642, 0.3407], ["O", 0.5623, 0.3295, 0.0933], ["O", 0.1472, 0.8228, 0.7231], ["Sr", 0.1507, 0.7669, 0.2345], ["Ga", 0.8214, 0.6813, 0.1038], ["O", 0.5266, 0.4949, 0.6103], ["O", 0.2268, 0.2047, 0.7753], ["Ga", 0.9806, 0.8727, 0.7217], ["O", 0.0163, 0.1687, 0.1825], ["O", 0.504, 0.1864, 0.2645], ["O", 0.0695, 0.6001, 0.8803], ["Ga", 0.1572, 0.1899, 0.9153], ["Ga", 0.8875, 0.1343, 0.1051], ["Sr", 0.7871, 0.0088, 0.5716], ["Ga", 0.8933, 0.3581, 0.5319], ["Ga", 0.8355, 0.1624, 0.356], ["Ga", 0.2191, 0.698, 0.6614], ["O", 0.7014, 0.7829, 0.1334], ["O", 0.3382, 0.381, 0.2022], ["O", 0.2508, 0.6095, 0.0598], ["Sr", 0.468, 0.1455, 0.0654], ["Ga", 0.0599, 0.9757, 0.4693], ["O", 0.2789, 0.6999, 0.5167], ["O", 0.7764, 0.5524, 0.1707], ["Sr", 0.2029, 0.2434, 0.5384], ["O", 0.8941, 0.3056, 0.3677], ["O", 0.2453, 0.1461, 0.0322], ["O", 0.1118, 0.5975, 0.6196], ["O", 0.161, 0.0559, 0.5436], ["Ga", 0.0273, 0.9565, 0.9772], ["Sr", 0.7619, 0.9133, 0.913], ["O", 0.9772, 0.8874, 0.564], ["O", 0.5246, 0.7533, 0.4021], ["O", 0.5635, 0.4229, 0.3338], ["Sr", 0.6068, 0.6503, 0.9471], ["O", 0.4156, 0.9337, 0.6425], ["O", 0.6769, 0.8354, 0.5799], ["Sr", 0.8389, 0.8926, 0.2467], ["Sr", 0.9143, 0.7025, 0.5418], ["Sr", 0.6468, 0.3142, 0.9072], ["O", 0.1518, 0.9212, 0.355], ["O", 0.1513, 0.9037, 0.0617], ["O", 0.3581, 0.994, 0.1589], ["O", 0.3369, 0.6481, 0.7549]]}, "run_times": ["r²SCAN and HSE06 on the channel's crystal in our DFT code (8 atoms): 26 s on 16 vCPUs (Intel Xeon).", "melt, quench and vibrations of the glass with PET-MAD, 6 runs (108 atoms): 1,003 to 1,596 s each on 4 vCPUs (AMD EPYC, Intel Xeon).", "r²SCAN relaxation of the glass in our DFT code, 6 runs (108 atoms): 214 to 1,415 s each on 16 vCPUs (Intel Xeon).", "levels of the glass in our DFT code, once with HSE06 and twice with dielectric-dependent PBE0, 6 runs (108 atoms): 373 to 773 s each on 16 vCPUs (AMD EPYC, Intel Xeon).", "melt and quench of the insulator on the channel with PET-MAD, 10 runs (230 atoms): 695 to 1,423 s each on 16 vCPUs (AMD EPYC, Intel Xeon).", "r²SCAN relaxation of the stack in our DFT code, 10 runs (230 atoms): 183 to 708 s each on 16 vCPUs (AMD EPYC, Intel Xeon)."]}